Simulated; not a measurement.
{"step": "Al(CH3CH(CH2)CH3)3* → Al(CH3CH(CH2)CH3)2* + CH3CH(CH2)CH3*", "covered_by": "acac*, 3 in the cell, or 1.9 a nm²", "abbreviations": {"CH3CH(CH2)CH3": "isobutyl, C4H9", "acac": "acetylacetonate, C5H7O2"}, "face": "RuAl(100)", "about": "Part of a network of reactions for the thermal atomic layer deposition of RuAl on itself. The slab was cut from the crystal at rev-vdW-DF2's lattice (a = 2.993 Å), and is 8.8 Å thick, with its lowest 57% of atoms held and Al outermost. In rev-vdW-DF2 it had the lowest surface energy of 8 endings of 5 low-index faces that aren't polar, each in its smallest cell, at chemical potentials midway between those of the film's equilibria with its two neighbouring solids. In rev-vdW-DF2's tests of this slab with Cl, CO and an adatom, a finer k-mesh than the energies' moved an energy of adsorption by up to 0.02 eV (0.9%), a wider cell (where the site was the same) by 0.02 eV (0.9%), and more held layers by 0.02 eV (1.2%), where the percentages are of those energies' mean size.", "method": "Plane-wave PAW DFT in our DFT code. rev-vdW-DF2 made the structures and vibrations, from starts that learned potentials proposed, and r²SCAN+rVV10, optB88-vdW and RPBE are single points on those structures. optB88-vdW is close kin to rev-vdW-DF2, so their agreement shows little. RPBE has no dispersion, so it binds large fragments too weakly, to the slab and to each other. A star marks what is adsorbed. Energies are electronic, with no zero-point energy unless they say so. PET-MAD ran with D3 dispersion. The slab is Al72Ru54, with its lowest 72 atoms held, in a cell of 1.61 nm² by 30 Å, with a dipole correction. Its k-mesh is 2×2 shifted for structures and 3×3 for energies, which are extrapolated from a Gaussian smearing of 0.2 eV. Each energy had a search for lower electronic states. rev-vdW-DF2's also tested for a magnet, and the other methods have spin only where it found one. In a bond or a structure the slab's atoms are marked (s) and the layer's (l), and z is from the slab's highest atom under the layer alone. Atoms count as bonded within 1.22 times the sum of their covalent radii plus 0.1 Å, and hollows of different stacking aren't told apart. Wavenumbers are with the slab held still, so by the reduced mass the stretch of a bond to one of its atoms is too low, by up to about half where that atom is much the lighter. The layer is held still too, so the stretch of a heavy atom's bond to one of its light atoms can be several times too low. The layer's copies are spectators, and whatever the equation names is added to them. Every structure has that same count, which stay whole on the slab but are arranged anew, and its energy is taken against the layer alone, as its own search arranged it, which needn't be the lowest way. What is added can squeeze the spectators into the rest of a small cell, which can cost more than on a wide face at this coverage. Only a metal atom that is added, bare or in a complex, may bond to spectators, and not if one of its ligands is their like. Any other bond to one counts as another species, and so as another step. Whether such a layer would form, or last at a process's temperature, isn't tested here. Each reactant and product is at its lowest found, in a cell of its own with the whole layer. But Al(CH3CH(CH2)CH3)3* was sought by landing the free molecule, so a lower form may lie behind a barrier. A path may pass through such a form, and the values still count from the given one.", "the_layer_alone_in_rev-vdW-DF2": {"copies_by_their_bonds": {"O to 1 Al (×2)": 3}}, "search": "The learned potential PET-MAD began 18 scans and 40 guesses with the bonds half made, tried tops in 80 further arrangements of the spectators, and refined the lowest. A further search put DFT's top on the clean face among the spectators. DFT tried only the lowest few paths, and a lower one may exist. Moves between sites, of the spectators too, are taken to be faster than the step.", "known_errors": ["Against 15 barriers of small molecules on Ru, Rh, Ir and NiAl, derived from measurements (three are those of functionals that match molecular beams, one of them RPBE), the mean absolute error was 0.41 eV (46% of the mean size) in rev-vdW-DF2, 0.50 (55%) in r²SCAN+rVV10, 0.35 (39%) in optB88-vdW and 0.16 (18%) in RPBE. On average rev-vdW-DF2 put the 7 from the gas 0.56 eV (77%) too low, the 5 splittings on the surface 0.29 eV (31%) too low and the 3 recombinations 0.28 eV (22%) too high. In rev-vdW-DF2, 29 differences between them of over 0.2 eV (0.87 on average) were 58% off, and 86% had the right sign. So rev-vdW-DF2 missed our pass mark (0.2 eV and 25%, with differences under 50% off and 85% right in sign). RPBE met it. Trends between faces are barely tested. No measured case had a halogen, a precursor or a large ligand, or was on Mo or a silicide.", "In all 26 whole reactions that were checked against tabulated enthalpies (of metal halides, carbonyls and RuO₄), all four methods put the way from the gaseous precursor to the film too far uphill, by a mean 1.6 to 1.9 eV a molecule (47% to 57% of the mean size). Their spread doesn't show this error, and how it's shared among the steps is unknown.", "That check is of clean faces. Among spectators only two values were checked, water's binding among O on Ru and CO's barrier to burning among O on Rh (with 0.44 of a layer, against the measured 0.5), and the mean absolute error was 0.18 eV (20% of the mean size) in rev-vdW-DF2, 0.33 (37%) in r²SCAN+rVV10, 0.18 (21%) in optB88-vdW and 0.27 (30%) in RPBE. These are too few for a pass.", "A lower arrangement may exist. A fragment that is no step's reactant has seldom had such a start.", "Of 161 random states and tops on covered faces, a search twice as long from another seed found one lower by over 0.1 eV for 29 (18%), by 1.12 eV at most, and only a higher one for 25. It found one for 1 of the 2 that had none.", "In 14 random cases with no spin in the narrower cells, VASP's r²SCAN+rVV10 gave the saddles' heights over their two ends within 0.008 eV of this program's on average (1.0% of their mean size), and 0.04 eV at worst."], "outcome": "On the lowest proposed path DFT couldn't converge this step's saddle, so the barrier is only an estimate, which may be too high or too low. The top is no stationary point: DFT relaxed it with its reacting coordinates held where PET-MAD's path was highest, and with springs on any other bond within the adsorbate that was about to part. ", "top_above_the_reactants_eV": {"clean": {"rev-vdW-DF2": 0.71, "r²SCAN+rVV10": 1.01, "optB88-vdW": 0.62, "RPBE": 0.34}}, "top_above_the_free_molecule_eV": {"clean": {"rev-vdW-DF2": -0.97, "r²SCAN+rVV10": -0.82, "optB88-vdW": -1.16, "RPBE": 0.55}}, "in_rev-vdW-DF2": {"apart": {"Al(CH3CH(CH2)CH3)3*": "C to 1 Al; Al to a spectator's O"}, "at_the_top": {"bonds_to_the_slab_Å": {"C15–Al(s)": [2.13]}, "own_bonds_Å": {"Al1–C2": 1.99, "C2–C5": 1.53, "C5–C7": 1.52, "C5–C11": 1.53, "Al1–C15": 2.4, "C15–C18": 1.54, "C18–C20": 1.53, "C18–C24": 1.53, "Al1–C28": 2.01, "C28–C31": 1.54, "C31–C33": 1.53, "C31–C37": 1.53}, "bader_charge_e": -0.1, "bader_charges_e": {"Al1": 2.3, "C2": -0.63, "C5": 0.08, "C7": 0.0, "C11": 0.02, "C15": -0.75, "C18": 0.09, "C20": 0.02, "C24": 0.02, "C28": -0.66, "C31": 0.1, "C33": 0.01, "C37": 0.01}, "work_function_eV": {"the_layer_alone": 2.74, "with_it": 3.12}, "moment_of_the_cell_μB": 0.49, "wavenumbers_cm-1": "53 66 67 80 86 98 105 110 115 122 139 149 154 172 191 194 210 227 245 253 272 287 299 305 308 329 352 372 386 391 423 434 496 519 532 586 595 630 662 795 797 807 823 885 888 906 935 939 941 946 953 954 964 1020 1028 1041 1062 1100 1143 1155 1158 1165 1169 1182 1184 1221 1255 1285 1294 1304 1308 1333 1336 1341 1347 1354 1360 1363 1393 1396 1403 1421 1426 1427 1432 1437 1439 1442 1447 1450 1452 1453 1466 2657 2749 2853 2872 2880 2890 2901 2909 2915 2916 2919 2923 2929 2931 2965 2971 2972 2974 2979 2992 3001 3006 3007 3010 3017 3028 3042", "to_the_nearest_spectators_Å": ["Al1–O(l) 1.86", "H13–H(l) 2.20", "H10–C(l) 2.55"]}}, "notes": ["Al(CH3CH(CH2)CH3)3* is bound differently on the clean face (Al to 4 Al and 1 Ru; C to 1 Al (×2); H to 1 Al), so the two faces' values are of unlike states.", "The two faces' tops are bound in unlike ways, so their difference includes a change of path.", "In RPBE the reactant lies above the free molecule at this structure, so barriers and rates from that state mean little there."], "doubts": ["The barrier to getting through the layer from the gas has no estimate here, and may be what limits this step."], "notes_on_the_results": {"doubts": ["Another path has a saddle in rev-vdW-DF2, at +1.12 eV from this top."]}, "run_times": ["a search for a fragment's layers with the learned potential PET-MAD (266 atoms): 10,473 s on 16 vCPUs (AMD EPYC).", "anneals by molecular dynamics, and relaxations with a learned potential, and not DFT (168 atoms): 122 s on one shared H100.", "relaxations with a learned potential, and not DFT (168 atoms): 2 s on one shared H100.", "rev-vdW-DF2 relaxation of a slab in our DFT code, 4 runs (168 atoms): 309 to 444 s each on 16 vCPUs (AMD EPYC).", "rev-vdW-DF2 single point on a slab in our DFT code, with a search for lower electronic states, 2 runs (168 atoms): 72 to 954 s each on 16 vCPUs (AMD EPYC).", "a search for a fragment's poses with the learned potential PET-MAD (166 atoms): 1,411 s on 16 vCPUs (AMD EPYC).", "a search for a step's saddles with the learned potential PET-MAD, 3 runs (166 to 208 atoms): 3,701 to 9,215 s each on 16 vCPUs (AMD EPYC).", "a search for a fragment's poses among spectators with the learned potential PET-MAD (208 atoms): 2,305 s on 16 vCPUs (Intel Xeon).", "rev-vdW-DF2 search for a saddle and its ends in our DFT code, with the learned potential PET-MAD choosing the steps (208 atoms): 8,770 s on 16 vCPUs (AMD EPYC).", "r²SCAN+rVV10 single point on a slab in our DFT code, with a search for lower electronic states (168 atoms): 415 s on 16 vCPUs (AMD EPYC).", "optB88-vdW single point on a slab in our DFT code, with a search for lower electronic states (168 atoms): 159 s on 16 vCPUs (AMD EPYC).", "RPBE single point on a slab in our DFT code, with a search for lower electronic states (168 atoms): 119 s on 16 vCPUs (AMD EPYC).", "rev-vdW-DF2 single point on a slab in our DFT code, with a search for lower electronic states (208 atoms): 764 s on 32 vCPUs (AMD EPYC).", "r²SCAN+rVV10 single point on a slab in our DFT code, with a search for lower electronic states (208 atoms): 509 s on 32 vCPUs (Intel Xeon).", "optB88-vdW single point on a slab in our DFT code, with a search for lower electronic states (208 atoms): 303 s on 32 vCPUs (AMD EPYC).", "RPBE single point on a slab in our DFT code, with a search for lower electronic states (208 atoms): 226 s on 32 vCPUs (AMD EPYC).", "rev-vdW-DF2 force constants of an adsorbate by finite differences in our DFT code, 7 runs (208 atoms): 979 to 3,445 s each on 16 vCPUs (AMD EPYC, Intel Xeon)."]}